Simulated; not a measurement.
{"what": "The passage of one Y atom through monolayer 1H-MoSe₂ with a vacancy of one Mo and three of its Se neighbours (cut from the upper face).", "series": ["Metals through monolayer 1H-MoSe₂ with a vacancy of one Mo and three of its Se neighbours (cut from the upper face) (the metal changes)", "Y through openings in monolayer 1H-MoSe₂ (the opening changes)"], "method": "Plane-wave PAW DFT in our DFT code, with a smooth cutoff about 450 eV, Gaussian smearing of 0.01 eV, a dipole correction and a search for lower electronic states at each minimum and top. Structures, and every value that names no other method, are from r²SCAN+rVV10 on Γ alone, at its own lattice constant. The values of HSE06+rVV10, rev-vdW-DF2, RPBE are single points at those structures, and not their own minima or saddles. HSE06's rVV10 has our DFT code's own fitted damping. RPBE has no dispersion. Each value under energies includes the change that r²SCAN+rVV10 gave on a Γ-centred 3×3 k-mesh. The periodic cell is neutral, with one guest, and the sheet free-standing, with no substrate, metal film or field. Energies are static, with no zero-point or thermal terms, and with collinear spin and no spin–orbit coupling.", "search": "The learned potential PET-MAD-S 1.6 proposed the structures: it dropped the atom on up to ten spots of each face (or of one, where they're alike) and put it at 16 random places in the sheet, all within 2.5 Å of the defect's middle, and relaxed 11 ways through, of which 2 had their minima relaxed in DFT. The minima and tops given here were then relaxed in r²SCAN+rVV10, with every atom free and the cell fixed, the tops by a climbing elastic band. The atom was also dropped into the widest channel, and straight over the potential's best landing, in r²SCAN+rVV10 itself. The path is the lowest over all those hops, which may be joined through copies by symmetry. Hops that looked far lower than the highest weren't climbed. No path was tried on which the atom stays behind in place of one of the sheet's, so a lower route may exist.", "lab_check": "The barriers are unchecked, as we found no measured one for a metal's passage through a known opening. Against related measurements, mostly on supported sheets or bulk crystals, r²SCAN+rVV10 missed two of our marks. Taking a top under the free atom's energy plus 0.3 eV as passable, it gave 4 of 5 reported outcomes (3 of them inferred with DFT's help), but not the only one that was blocked, Au at bilayer silica. For K on graphene it gave a binding 46% (0.46 eV) stronger, and a height just over 7% lower, than those on graphite, against marks of 25% and 7%. It met our marks on 6 bond lengths in graphene's holes (1.2% off on average; 4 are EXAFS fits of N-doped carbon powders) and on adatoms' sites and magnetism (5 of 6 right, but not Co's site).", "known_errors": "The search can miss a lower path or minimum. A second one, with other random starts and twice the effort, moved 5 of 58 random cases' barriers by over 0.1 eV: one down by 0.4 eV (53%), and four up by 8 to 14%. Another learned potential led DFT to a barrier over 0.1 eV lower in 2 of 27 (by 4 to 5%), and to such a deeper minimum in 1 of 28 (by 7% of its binding). Cells about twice as large moved 10 barriers by 0.05 eV on average (1.5% of their mean, but 45% of the smallest), and their binding energies by up to 7%, though the cases that depend most on the k-mesh weren't among them. In 4 cases VASP, on the same structures, differed by up to 0.02 eV in the barrier (at most 8%) and up to 0.13 eV in the binding energy (29% of that one).", "definitions": "A minimum counts if the guest has pulled none of the sheet's atoms from its place and lies within 3.3 Å of the defect's axis, or else only where no other was found. A landing is the lowest such one that an atom dropped from that side relaxed into, which can lie within the sheet, or at which the proposed paths stopped at over 2.2 Å from the middle on that side, if the way from there has the same top. A barrier is the path's top over that landing, so it leaves out the energy to get away again afterwards. The binding energy is the free atom's and the empty sheet's, less that of the deepest minimum that counts, which needn't lie on the path. A height is over the sheet's middle plane, as that lies about the atom. The solid metal is hcp Y.", "empty_sheet": {"cell": "Mo26Se51", "unstrained_lattice_constant_A": 3.304, "faces_are_alike": false, "widest_straight_channel_radius_to_the_nuclei_A": 1.8, "cell_moment_muB": {"r²SCAN+rVV10": 0.0, "HSE06+rVV10": 0.0, "rev-vdW-DF2": 0.0, "RPBE": 0.0}, "highest_filled_and_lowest_empty_level_from_the_upper_vacuum_eV": {"r²SCAN+rVV10": [-5.38, -4.5], "HSE06+rVV10": [-5.7, -4.41]}, "about": "This is the lowest form that was found from starts near the plain cut. One whose atoms have hopped to other sites could be lower.", "largest_move_as_the_opening_relaxed_A": 2.61, "rebuilt": "Its lowest form that was found, which is used here, has moved one Se from a height of -1.7 to 0.9 Å."}, "free_atom_moment_muB": {"r²SCAN+rVV10": 1.0, "HSE06+rVV10": 1.0, "rev-vdW-DF2": 1.0, "RPBE": 1.0}, "outcome": "In r²SCAN+rVV10 the cell's moment is 1 μB at the upper landing and 3 at the top, so the barrier assumes that the spin changes freely on the way. In r²SCAN+rVV10 the opening holds the atom 4.7 eV more tightly than the perfect sheet does, so getting away costs more than passing.", "energies": {"barrier_from_above_eV": {"r²SCAN+rVV10": 0.67, "HSE06+rVV10": 0.63, "rev-vdW-DF2": 0.7, "RPBE": 0.62}, "barrier_from_below_eV": {"r²SCAN+rVV10": 0.35, "HSE06+rVV10": 0.35, "rev-vdW-DF2": 0.3, "RPBE": 0.26}, "binding_energy_eV": {"r²SCAN+rVV10": 6.81, "HSE06+rVV10": 6.96, "rev-vdW-DF2": 6.65, "RPBE": 5.97}, "top_over_the_free_atom_eV": {"r²SCAN+rVV10": -6.08, "HSE06+rVV10": -6.46, "rev-vdW-DF2": -5.71, "RPBE": -5.12}, "top_over_the_deepest_minimum_eV": {"r²SCAN+rVV10": 0.73, "HSE06+rVV10": 0.5, "rev-vdW-DF2": 0.93, "RPBE": 0.85}, "deepest_minimum_over_the_solid_metal_eV": {"r²SCAN+rVV10": -2.48}, "top_over_the_solid_metal_eV": {"r²SCAN+rVV10": -1.75}, "deepest_minimum_over_an_adatom_on_the_perfect_sheet_eV": {"r²SCAN+rVV10": -4.66, "HSE06+rVV10": -4.88, "rev-vdW-DF2": -4.6, "RPBE": -4.58}, "top_over_an_adatom_on_the_perfect_sheet_eV": {"r²SCAN+rVV10": -3.93, "HSE06+rVV10": -4.38, "rev-vdW-DF2": -3.67, "RPBE": -3.72}}, "agreement": {"barrier_from_above": "The 4 functionals span 0.08 eV (12% of r²SCAN+rVV10's value), and agree on the sign.", "binding_energy": "The 4 functionals span 0.99 eV (15% of r²SCAN+rVV10's value), and agree on the sign.", "top_over_the_free_atom": "The 4 functionals span 1.34 eV (22% of r²SCAN+rVV10's value), and agree on the sign."}, "rates": {"about": "log₁₀ of the passages a second of an atom at the upper landing, by Arrhenius's law with an assumed, and not calculated, attempt frequency of 10¹³ per second. It leaves out getting away on the far side, and the atom's leaving by easier ways.", "at_100_C": {"r²SCAN+rVV10": 4.0, "HSE06+rVV10": 4.5, "rev-vdW-DF2": 3.5, "RPBE": 4.6, "spread_in_decades": 1.1}, "at_400_C": {"r²SCAN+rVV10": 8.0, "HSE06+rVV10": 8.3, "rev-vdW-DF2": 7.8, "RPBE": 8.4, "spread_in_decades": 0.6}}, "landing_from_above": {"height_A": 0.7, "nearest_neighbours_A": {"Se": [2.7, 2.82, 2.88, 3.02], "Mo": [2.98, 3.16, 3.31]}, "guest_hirshfeld_moment_muB": 0.12, "guest_bader_charge_e": 1.69, "largest_move_of_a_sheet_atom_A": 1.0, "cell_moment_muB": {"r²SCAN+rVV10": 1.0, "HSE06+rVV10": 1.0, "rev-vdW-DF2": 1.0, "RPBE": 1.0}, "highest_filled_and_lowest_empty_level_from_the_upper_vacuum_eV": {"r²SCAN+rVV10": [-5.23, -4.82], "HSE06+rVV10": [-5.54, -4.74]}}, "landing_from_below": {"height_A": -1.62, "nearest_neighbours_A": {"Se": [2.69, 2.69, 2.8, 3.27], "Mo": [3.01, 3.03]}, "guest_hirshfeld_moment_muB": 0.04, "guest_bader_charge_e": 1.73, "largest_move_of_a_sheet_atom_A": 0.73, "cell_moment_muB": {"r²SCAN+rVV10": 1.0, "HSE06+rVV10": 1.0, "rev-vdW-DF2": 1.0, "RPBE": 1.0}, "highest_filled_and_lowest_empty_level_from_the_upper_vacuum_eV": {"r²SCAN+rVV10": [-5.27, -4.89], "HSE06+rVV10": [-5.56, -4.7]}}, "deepest_minimum": {"height_A": 0.47, "nearest_neighbours_A": {"Se": [2.84, 2.84, 2.86], "Mo": [3.31, 3.31, 3.37, 3.38, 3.42, 3.42]}, "guest_hirshfeld_moment_muB": 0.08, "guest_bader_charge_e": 1.66, "largest_move_of_a_sheet_atom_A": 2.72, "cell_moment_muB": {"r²SCAN+rVV10": 1.0, "HSE06+rVV10": 1.0, "rev-vdW-DF2": 1.0, "RPBE": 1.0}, "highest_filled_and_lowest_empty_level_from_the_upper_vacuum_eV": {"r²SCAN+rVV10": [-5.22, -4.89], "HSE06+rVV10": [-5.53, -4.82]}}, "top_of_the_path": {"height_A": -0.66, "nearest_neighbours_A": {"Se": [2.67, 2.7, 2.74], "Mo": [3.1, 3.16, 3.36, 3.5, 3.62]}, "guest_hirshfeld_moment_muB": 0.23, "guest_bader_charge_e": 1.71, "largest_move_of_a_sheet_atom_A": 0.9, "cell_moment_muB": {"r²SCAN+rVV10": 3.0, "HSE06+rVV10": 3.0, "rev-vdW-DF2": 3.0, "RPBE": 3.0}, "highest_filled_and_lowest_empty_level_from_the_upper_vacuum_eV": {"r²SCAN+rVV10": [-5.44, -5.06], "HSE06+rVV10": [-5.74, -4.91]}, "energy_of_bending_the_sheet_alone_eV": 1.78}, "path": {"about": "From above to below, in r²SCAN+rVV10, without the finer mesh. Energies count from the landing from above, and the images' include the smearing's entropy.", "steps": [{"minimum_eV": 0.0, "height_A": 0.7, "nearest_neighbours_A": {"Se": [2.7, 2.82, 2.88, 3.02], "Mo": [2.98, 3.16, 3.31]}}, {"hop": "climbed", "top_eV": 0.67, "images_height_A": [0.7, 0.15, -0.66, -1.23, -1.62], "images_eV": [0.0, 0.36, 0.71, 0.49, 0.32], "images_cell_moment_muB": [1.0, 1.0, 1.0, 1.0, 1.0]}, {"minimum_eV": 0.32, "height_A": -1.62, "nearest_neighbours_A": {"Se": [2.69, 2.69, 2.8, 3.27], "Mo": [3.01, 3.03]}}], "crosses_this_far_from_the_axis_A": 0.2, "higher_paths_tops_eV": [1.09]}, "structures": {"about": "Cartesian positions in Å, from r²SCAN+rVV10, of the guest and of 24 of the sheet's atoms about its way.", "cell": [[14.866, 8.583, 0.0], [-14.866, 8.583, 0.0], [0.0, 0.0, 17.0]], "empty": ["Mo 3.38 0.04 -0.09", "Se 4.93 -0.96 1.61", "Se 4.98 -0.91 -1.74", "Se -3.30 1.85 1.64", "Se -3.29 1.95 -1.73", "Se 1.49 -0.78 -1.33", "Mo -1.69 2.83 -0.02", "Se 0.00 1.38 0.90", "Se -1.67 4.69 1.64", "Se -1.63 4.73 -1.67", "Mo 1.69 2.83 -0.02", "Se 3.30 1.85 1.64", "Se 3.29 1.95 -1.73", "Se 1.67 4.68 1.64", "Se 1.63 4.73 -1.67", "Mo -1.67 -2.89 -0.21", "Se 0.00 -3.60 1.54", "Se 0.00 -3.84 -1.81", "Mo 1.67 -2.88 -0.21", "Se 3.24 -3.75 1.56", "Se -3.24 -3.75 1.56", "Se -4.93 -0.96 1.61", "Mo -3.38 0.04 -0.09", "Se -1.49 -0.77 -1.32"], "landing_from_above": ["Y 0.20 -0.58 0.75", "Mo 3.35 -0.05 -0.11", "Se 4.92 -1.01 1.58", "Se 4.98 -0.94 -1.77", "Se -3.31 1.78 1.64", "Se -3.19 1.95 -1.65", "Se 1.62 -0.88 -1.67", "Mo -1.64 2.92 0.11", "Se -0.03 1.92 1.73", "Se -1.70 4.80 1.73", "Se -1.59 4.73 -1.63", "Mo 1.62 2.89 0.12", "Se 3.28 1.79 1.65", "Se 3.19 1.94 -1.65", "Se 1.68 4.78 1.73", "Se 1.59 4.71 -1.62", "Mo -1.74 -2.88 -0.22", "Se 0.01 -3.48 1.54", "Se -0.01 -3.83 -1.85", "Mo 1.74 -2.92 -0.27", "Se 3.28 -3.77 1.51", "Se -3.28 -3.76 1.55", "Se -4.93 -1.01 1.60", "Mo -3.36 -0.06 -0.11", "Se -1.54 -0.81 -1.54"], "landing_from_below": ["Y 0.05 0.95 -1.47", "Mo 3.33 -0.06 -0.22", "Se 4.87 -0.98 1.55", "Se 5.03 -0.94 -1.78", "Se -3.27 1.77 1.59", "Se -3.17 1.96 -1.75", "Se 1.80 -1.04 -1.93", "Mo -1.65 2.94 0.06", "Se 0.00 1.52 1.27", "Se -1.67 4.76 1.76", "Se -1.60 4.80 -1.61", "Mo 1.66 2.96 0.08", "Se 3.28 1.76 1.59", "Se 3.15 1.96 -1.74", "Se 1.67 4.78 1.78", "Se 1.60 4.81 -1.60", "Mo -1.72 -2.90 -0.24", "Se -0.01 -3.55 1.48", "Se 0.00 -3.88 -1.83", "Mo 1.72 -2.90 -0.26", "Se 3.26 -3.71 1.55", "Se -3.27 -3.73 1.56", "Se -4.87 -0.97 1.56", "Mo -3.35 -0.04 -0.21", "Se -1.75 -1.02 -1.83"], "deepest_minimum": ["Y 0.06 0.04 0.36", "Mo 3.33 -0.11 -0.17", "Se 4.86 -0.97 1.63", "Se 5.04 -0.98 -1.74", "Se -2.97 1.72 1.57", "Se -3.30 1.90 -1.73", "Se 1.66 -0.95 -1.77", "Mo -1.59 2.94 -0.16", "Se 0.00 1.91 -1.77", "Se -1.59 4.70 1.63", "Se -1.67 4.85 -1.74", "Mo 1.57 2.94 -0.17", "Se 2.93 1.69 1.56", "Se 3.29 1.90 -1.73", "Se 1.58 4.69 1.63", "Se 1.67 4.85 -1.74", "Mo -1.74 -2.82 -0.15", "Se 0.00 -3.44 1.57", "Se 0.00 -3.81 -1.73", "Mo 1.74 -2.84 -0.16", "Se 3.27 -3.72 1.63", "Se -3.27 -3.72 1.64", "Se -4.85 -0.97 1.64", "Mo -3.31 -0.10 -0.15", "Se -1.62 -0.94 -1.73"], "top_of_the_path": ["Y 0.05 0.34 -0.62", "Mo 3.36 -0.05 -0.17", "Se 4.91 -0.97 1.57", "Se 5.04 -0.92 -1.78", "Se -3.29 1.73 1.60", "Se -3.16 1.95 -1.68", "Se 1.88 -1.02 -2.01", "Mo -1.61 2.92 0.13", "Se 0.00 1.78 1.70", "Se -1.67 4.78 1.78", "Se -1.58 4.75 -1.58", "Mo 1.65 2.89 0.11", "Se 3.30 1.78 1.63", "Se 3.20 1.96 -1.67", "Se 1.68 4.76 1.77", "Se 1.60 4.74 -1.58", "Mo -1.76 -2.87 -0.31", "Se -0.03 -3.50 1.41", "Se 0.00 -3.85 -1.87", "Mo 1.73 -2.86 -0.31", "Se 3.23 -3.70 1.51", "Se -3.26 -3.71 1.52", "Se -4.91 -1.00 1.56", "Mo -3.40 -0.09 -0.22", "Se -1.86 -1.03 -1.95"]}, "run_times": ["relaxation with r²SCAN+rVV10 in our DFT code (3 atoms): 7 s on 8 vCPUs (AMD EPYC).", "starting structures, relaxed by the learned potential PET-MAD-S 1.6 (77 atoms): 65 s on 4 vCPUs (AMD EPYC).", "r²SCAN+rVV10 relaxations in our DFT code, with searches for lower electronic states, 36 runs (77 to 78 atoms): 201 to 3,372 s each on 16 vCPUs (AMD EPYC, AMD EPYC 9755, Intel Xeon).", "a search for resting places and paths, by the learned potential PET-MAD-S 1.6 (78 atoms): 771 s on 8 vCPUs (AMD EPYC).", "r²SCAN+rVV10 climbing elastic band in our DFT code, with a search for lower electronic states at its top, 6 runs (78 atoms): 2,685 to 9,078 s each on 16 vCPUs (AMD EPYC, Intel Xeon).", "single points in our DFT code, with searches for lower electronic states, by r²SCAN+rVV10, rev-vdW-DF2, RPBE, 6 runs (1 to 78 atoms): 77 to 6,579 s each on 16 vCPUs (AMD EPYC, AMD EPYC 9755, Intel Xeon).", "HSE06+rVV10 single point in our DFT code, started from r²SCAN+rVV10's, with searches for lower electronic states, 4 runs (78 atoms): 91 to 159 s each on one H100.", "single points in our DFT code, with searches for lower electronic states, by r²SCAN+rVV10 (77 atoms): 685 s on 16 vCPUs (AMD EPYC 9755).", "HSE06+rVV10 single point in our DFT code, started from r²SCAN+rVV10's, with searches for lower electronic states, 2 runs (1 to 77 atoms): 18 to 182 s each on one H200.", "r²SCAN+rVV10 relaxation of the solid metal in our DFT code (2 atoms): 39 s on 8 vCPUs (AMD EPYC)."]}